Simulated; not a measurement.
{"formula": "DyP5", "space_group": "P2_1/m", "property": "Bader charges", "method": {"name": "r²SCAN, with Bader's analysis of the density", "program": "our DFT code", "known_error": "In our tests on ten compounds of lanthanides with 4f in the core, our DFT code's charge on the lanthanide was 0.03 to 0.08 e higher than VASP's, and no other element's differed by more."}, "notes": ["Sites are numbered by element in the order of the structure's list, and are given only where an element's atoms differ by 0.05 e or more.", "A Bader charge is not an oxidation state: in a salt it's usually smaller, and in an alloy it also counts how the atoms share the space.", "Our own script averages the atoms' charges, and gives any maximum of the density on a bond between two like atoms of a non-metal or metalloid to those atoms.", "The remaining notes are on the crystal's structure and ground state.", "Dy is calculated as trivalent, with its 4f electrons held in the core, so their moment and levels are left out. Its PAW file is pslibrary's, regenerated with an added f projector that was set by agreement with VASP."], "caution": "The crystal's structure or ground state is in some doubt; see the notes after the results.", "values": {"mean_charges_e": {"Dy": 1.81, "P": -0.36}, "charges_of_unlike_sites_e": {"P1": -0.48, "P2": -0.47, "P3": -0.2}, "mean_basin_volumes_Å3": {"Dy": 16.9, "P": 21.0}}, "structure": {"cell": {"a": 4.958, "b": 9.404, "c": 5.356, "beta": 102.34}, "sites": [["Dy", "2e", 0.0034, 0.25, 0.3476], ["P", "2e", 0.2795, 0.25, 0.8942], ["P", "4f", 0.2875, 0.529, 0.4035], ["P", "4f", 0.3845, 0.5921, 0.045]], "relaxed_in": "r²SCAN", "starting_structure": "a calculated one from the Materials Project"}, "ground_state": {"method": "r²SCAN", "program": "our DFT code", "energy_above_hull_meV_per_atom": 0, "magnetic_order_without_4f_moments": "none"}, "notes_on_the_results": {"notes": ["The remaining notes are on the crystal's structure and ground state.", "In r²SCAN, a gap as narrow as this crystal's is often half the real one, or less."]}, "run_times": {"this_property": ["Our DFT code, r²SCAN single point with Bader charges (12 atoms, 168 k-points): 17 s on 4 vCPUs (AMD EPYC)."]}}